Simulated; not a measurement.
{"formula": "Rb2CeO3", "space_group": "C2/m", "property": "band gap", "method": {"name": "HSE06, without phonons or spin–orbit coupling, but for the values that name the coupling", "program": "dft", "known_error": "In our three tests on gaps that end in an empty f level, HSE06 without spin–orbit coupling lay 0 to 1.1 eV above the measured optical gap."}, "notes": ["Coordinates of k are in the reciprocal axes of the conventional cell."], "caution": "The crystal's structure or ground state is in some doubt; see the notes after the results.", "structure": {"cell": {"a": 6.376, "b": 10.998, "c": 6.913, "beta": 108.3}, "sites": [["Rb", "2a", 0, 0, 0], ["Rb", "2d", 0, 0.5, 0.5], ["Rb", "4g", 0, 0.3446, 0], ["Ce", "4h", 0, 0.1671, 0.5], ["O", "4i", 0.1664, 0, 0.6838], ["O", "8j", 0.2354, 0.1993, 0.3127]], "relaxed_in": "r²SCAN", "starting_structure": "a calculated one from the Materials Project"}, "values": {"band_gap_eV": 4.02, "gap_type": "indirect, but nearly direct", "valence_top_at": "Γ", "conduction_bottom_at": "zone-boundary point k = (0, 0, 0.5)", "least_direct_gap_eV": 4.03, "least_direct_gap_at": "Γ", "band_gap_with_spin_orbit_eV": 3.94}, "ground_state": {"method": "r²SCAN", "program": "dft", "energy_above_hull_meV_per_atom": 0, "band_gap_eV": 2.49, "magnetic_order": "none"}, "notes_on_the_results": {"notes": ["The gap with spin–orbit coupling is HSE06's, less the 0.08 eV that the coupling takes from the gap in r²SCAN on this structure.", "The remaining notes are on the crystal's structure and ground state.", "Only estimates put some other structures of this formula higher, so one may still be lower. They rest partly on a stored DFT result in the DFT code's r²SCAN+rVV10, shifted by a fit to the scale of the DFT code's r²SCAN, and partly on structures that a learned potential relaxed, and DFT didn't."]}, "run_times": {"this_property": ["HSE06 single point with band energies (12 atoms, 45 k-points, bands at 7 k-points): 82 s on 16 vCPUs (AMD EPYC 9R45).", "r²SCAN+SOC single point with band energies (12 atoms, 45 k-points, with a search for the band edges over many further k-points): 13 s on 16 vCPUs (AMD EPYC).", "Together these used 25 vCPU-minutes.", "Of these, the runs added for a study of the band edges with spin–orbit coupling (methods run: r²SCAN+SOC) used 3.5 vCPU-minutes.", "A calculation may also rest on runs that weren't added for it."]}}